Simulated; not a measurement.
{"property": "how strain changes a point defect's energies", "host": "θ-phase CuAl2", "formula": "CuAl2", "defect": "Sb on a site of Al", "symbol": "Sb_Al", "method": "Plane-wave PAW DFT in our DFT code, in a supercell of 96 sites with 6×6×6 k-points, Methfessel–Paxton smearing of 0.2 eV and the defect's own symmetry, at 0 K and without vibrations, dispersion or spin–orbit coupling. It started on that site and was rattled and relaxed, and no other site was searched. PBEsol relaxed the atoms to 0.005 eV/Å without strain, and to 0.01 at each strain of the series. r²SCAN and RPBE each moved the atoms again, without strain. Each method has its own lattice and elastic constants, and its cutoff's middle is 390 eV in PBEsol, 450 eV in r²SCAN and 390 eV in RPBE. Each relaxed cell was searched for lower electronic states of that symmetry. A strained one starts from the unstrained structure and magnetic order, so another form may come lower under strain. Dipoles come from the stress less the perfect supercell's, averaged over the defect's own symmetry.", "known_error": "On about 4×4×4 k-points the main method (PBEsol, or RPBE in Fe, Co and Ni) missed 63 measured volumes of solutes and vacancies in elemental metals by just over 25% of their mean size on average, with every clear sign right, which narrowly fails a mark that was set beforehand. It was worst in iron and for both vacancies that were checked, whose contractions came out about twice the measured ones. No compound was checked. The series' departures from straight lines depend on the k-mesh, and are unsure.", "definitions": "Strain and stress are positive in tension. The conventional cell's a lies along x and its b in the plane of x and y, and tensors are listed as xx, yy, zz, yz, xz and xy. The elastic dipole is minus the formation energy's slope in the strain, with the atoms' chemical potentials fixed. The relaxation volume is that energy's slope in the pressure, where 1 Å³ is 6.24 meV/GPa. It's the crystal's change of volume at a fixed number of sites. An atom's listed neighbours are only its nearest, and may leave out bonds that are over about a tenth longer. Under biaxial strain the crystal is a film on the named plane with a free face, and under uniaxial stress a bar along the named direction with free sides, both by linear elasticity.", "notes": ["In this host the slopes under biaxial strain or uniaxial stress may depend on the k-mesh. In three of eight repeats on a finer k-mesh in non-cubic metals, a single defect's slope under biaxial strain or uniaxial stress moved by 12 to 17%, while its volume held."], "host_crystal": {"space_group": "I4/mcm", "a_b_c_Å": {"PBEsol": [5.999, 5.999, 4.818], "r²SCAN": [6.001, 6.001, 4.8], "RPBE": [6.107, 6.107, 4.913]}, "volume_per_atom_Å3": {"PBEsol": 14.45, "r²SCAN": 14.4, "RPBE": 15.27}, "bulk_modulus_GPa": {"PBEsol": 109, "r²SCAN": 114, "RPBE": 94}, "elastic_constants_in_PBEsol_GPa": {"C11": 186, "C12": 78, "C13": 65, "C33": 194, "C44": 33, "C66": 54}}, "structure_in_PBEsol": {"point_group_within_0.04_Å": "mm2", "in_words": "One Sb has 4 Cu at 2.65 Å and 1 Al at 2.74 Å, and lies on a site of Al, which in the perfect crystal has 5 neighbours at a mean 2.59 Å.", "nearest_atoms_Å": ["Sb 0.00 0.00 0.00", "Cu -0.90 2.17 1.22", "Cu -0.90 2.17 -1.22", "Cu 2.17 -0.90 -1.22", "Cu 2.17 -0.90 1.22", "Al -1.94 -1.94 0.00"]}, "Bader_charges_and_volumes_in_PBEsol": "Sb -0.54 e and 23.6 Å³; the perfect host's Al +0.90 e and 11.9 Å³; the perfect host's Cu -1.81 e and 19.5 Å³", "elastic_dipole_eV": {"PBEsol": [4.8, 4.8, 8.8, 0.0, 0.0, -0.1], "r²SCAN": [5.4, 5.4, 10.2, 0.0, 0.0, -0.1], "RPBE": [4.7, 4.7, 8.1, 0.0, 0.0, -0.1]}, "relaxation_volume_Å3": {"PBEsol": 9.1, "r²SCAN": 9.9, "RPBE": 10.1}, "slopes_of_the_formation_energy": {"meV_per_%_of_biaxial_strain": {"(0 0 1)": {"PBEsol": -38, "r²SCAN": -38, "RPBE": -43}}, "meV_per_%_of_strain_under_uniaxial_stress": {"[1 0 0]": {"PBEsol": -13, "r²SCAN": -12, "RPBE": -14}}}, "agreement_of_the_methods": "Each of the defect's volumes and slopes has 3 methods. Of the 3 that aren't close to zero, they agree on every sign, and their range is a median 12% of the largest size. A repeat with PBEsol in VASP gave no value of the relaxation volume of the defect. Its run didn't finish.", "series_in_PBEsol": {"hydrostatic_pressure": {"volume_change_%": [-1.5, 0.0, 1.5], "pressure_GPa": [1.69, 0.0, -1.58], "defect": {"change_in_formation_energy_meV": [95, 0, -91], "mean_distance_from_Sb_to_its_4_nearest_Cu_Å": [2.633, 2.646, 2.658]}}, "biaxial_strain_on_(0 0 1)": {"strain_%": [-2.0, -1.0, 0.0, 1.0, 2.0], "stress_GPa": [-4.53, -2.26, 0.0, 2.13, 4.16], "volume_change_per_unit_strain": 1.33, "defect": {"change_in_formation_energy_meV": [122, 49, 0, -32, -64], "mean_distance_from_Sb_to_its_4_nearest_Cu_Å": [2.611, 2.628, 2.646, 2.664, 2.682]}}, "uniaxial_stress_along_[1 0 0]": {"strain_%": [-1.0, 0.0, 1.0], "stress_GPa": [-1.43, 0.0, 1.45], "volume_change_per_unit_strain": 0.44, "defect": {"change_in_formation_energy_meV": [17, 0, -8], "mean_distance_from_Sb_to_its_4_nearest_Cu_Å": [2.64, 2.646, 2.652]}}}, "run_times": ["PBEsol relaxation, in our DFT code (96 atoms): 36 s on 32 vCPUs (Intel Xeon).", "PBEsol relaxation and search for lower states of the perfect supercell, in our DFT code (96 atoms): 37 s on 32 vCPUs (AMD EPYC).", "PBEsol relaxation and search for lower states, in our DFT code (96 atoms): 189 s on 32 vCPUs (AMD EPYC).", "PBEsol relaxations and searches for lower states under strain of the perfect supercell, in our DFT code, 3 runs (96 atoms): 70 to 139 s each on 32 vCPUs (AMD EPYC).", "PBEsol relaxations and searches for lower states under strain, in our DFT code, 3 runs (96 atoms): 339 to 1,349 s each on 32 vCPUs (AMD EPYC, AMD EPYC 9755, Intel Xeon).", "r²SCAN relaxation and search for lower states of the perfect supercell, in our DFT code (96 atoms): 51 s on 32 vCPUs (AMD EPYC).", "r²SCAN relaxation and search for lower states, in our DFT code (96 atoms): 514 s on 32 vCPUs (Intel Xeon).", "RPBE relaxation and search for lower states of the perfect supercell, in our DFT code (96 atoms): 33 s on 32 vCPUs (AMD EPYC).", "RPBE relaxation and search for lower states, in our DFT code (96 atoms): 700 s on 32 vCPUs (Intel Xeon)."]}